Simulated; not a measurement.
{"film": "amorphous InGaZnO₄ of low density (5.24 g/cm³)", "defect": "one added H", "series": "Added H atoms in amorphous InGaZnO₄ of low density (5.24 g/cm³), from site to site", "method": "Plane-wave PAW DFT in our DFT code, at the one k-point (¼, ¼, ¼) and at the film's own fixed lattice. r²SCAN found the structures, with the middle of a smooth cutoff at 330 eV in the searches and then at 540 eV. HSE06, DD-PBE0 and HISS are single points at those structures, at 510 eV. DD-PBE0 has 1/ε∞ = 0.307 of exact exchange, by the film's calculated ε∞, and HISS is a double range-separated hybrid. An even number of electrons was relaxed without spin, and then tested for a lower magnetic state in r²SCAN, but in the hybrids only at saddles with a narrow gap. \"HSE06, relaxed\" is no single point, but has each structure converged again in HSE06. At each charge DFT relaxed starting structures about the site, and for a full shell that stayed there a learned potential proposed more. The lowest form at the site was taken, which needn't be the lowest in the cell. Where hops were searched, it then settled, step by step, into any lower minimum that it reaches with its electrons kept, either over less than 0.2 eV or, if that minimum is no hop away, by a way no higher than its lowest hop. Values are for the settled form unless they say otherwise. H was searched throughout one sphere, of radius 3.5 Å about an O, so its forms lie at different places. At +1 it's a hydroxyl. At −1 it was searched as H⁻ on metal, and separately as a hydroxyl beside two electrons that metals trap within 4.2 Å of the H, and a level takes the lower of those in each method unless it says otherwise. That second search mostly began by drawing two metals together as the O between them made way. It had no learned potential, hops or settling, so how fast its form arises is unknown, and charge 0 wasn't started from it. A formation energy has the Fermi level at the conduction edge, counts O from ½O₂ and H from ½H₂ at rest, and has Kumagai and Oba's correction for a charge's images. A level (q/q′) is the Fermi level at which those charges tie. Levels are counted from the same method's conduction edge in the perfect cell, with its atoms at rest, so a negative one is in the gap and a positive one in the band. That edge is at Γ, from a 2×2×2 mesh. Electrons that spread over more than a quarter of the atoms are the band's, and give no value. Atoms' shares and charges, lengths and harmonic wavenumbers are r²SCAN's. A free energy adds the ideal gas and three modes for each atom that comes or goes, and no other change in the film's vibrations or edges. To see whether the glass itself had relaxed, each full shell's form was undone, with any missing O put back in the best of up to 25 holes. A form one hop away wasn't, and may include such a gain. It's the end of one of the lowest few hops, and others may end lower. In, Ga and Zn count as bonded to O within 2.65, 2.35 and 2.5 Å, and to H within 2.45, 2.2 and 2.25. A bond to O is broken or made if it passes that by 0.15 Å on both sides. Coordinates are in Å from the O, the vacant site, the H or the middle of two H.", "film's_making": "The film is modelled by 8 cubic, periodic and stoichiometric cells of 168 atoms, with no surface and no hydrogen of their own. A learned potential cooled each from a melt, at 10 K/ps from 1,900 to 700 K, in a swollen box that it then released, which left it less dense, with wider voids. r²SCAN relaxed the cells to zero pressure, though a cube keeps a shear stress of about 1 GPa, and aged them: it put a vacancy (neutral, and +2) or a proton at each O, or a hydride beside each metal atom, relaxed, undid that and relaxed again, and kept any form that was over 0.04 eV lower with no O–O or metal–metal bond. A wider search can still find lower ones. A sputtered or ALD film isn't made so, and its structure may differ.", "known_errors": "At 34 sites r²SCAN's search was repeated with twice the effort and another seed. Of their 60 forms, 49 kept their energy within 0.05 eV. Seven came out lower, by up to 0.4 eV (about 30% of r²SCAN's gap), and four higher, by up to 0.75. Forms in five compositions were relaxed again in cells eight times as large, in r²SCAN at the lower cutoff and with no new search. Some bare vacancies then gave their electrons to the band, and fell by 0.4 to 1.5 eV (30% of r²SCAN's gap or more), so the small cell can hold forms that a film wouldn't. They were all three neutral ones whose filled level lay within 0.3 eV of the conduction edge, three of 13 from there to 0.7, and seven of nine at +1 within 0.6, but none of 13 deeper forms. With electrons kept at the defect, 39 levels moved by 0.05 eV (root mean square; 4% of that gap), and 81 formation energies by 0.06, but 20 others, in which more than five atoms move over 0.5 Å, by 0.18 (15%). At the same structures, 16 r²SCAN levels differed in VASP by 0.04 eV, and 40 formation energies by 0.07 (root mean squares; 3 and 5% of the gap). From each method's conduction edge, 29 levels lay on average 0.57 eV higher in r²SCAN than in the RPA with G₀W₀'s edge, and 0.40 higher in HSE06 (19 and 14% of G₀W₀'s gap). DD-PBE0's and HISS's differed from the RPA's by 2 and 5% of it (root mean squares), though their gaps are 17% wider. Those tests were made before the hydroxyl was searched at −1. With about twice the starts its energy stayed within 0.05 eV at 17 of 24 sites, fell at six, by up to 0.3 eV (about 25% of r²SCAN's gap), and rose at one, by 0.4. A site then also starts from the whole cell's other minima, which lowered about one in eight, by a median of 0.3 eV and up to 1.2. Others may be missed by as much. In cells eight times as large, 20 forms with two electrons trapped beside one H were relaxed again too. Five of the nine whose filled level lay over r²SCAN's conduction edge or within 0.3 eV of it gave them to the band, but none of 11 deeper ones. With their electrons kept, their levels moved by 0.05 eV (root mean square; 3% of r²SCAN's gap). With the hydroxyl, 13 r²SCAN levels differed in VASP by 0.02 eV (2% of the gap), and 11 lay on average 0.57 eV over the RPA's, HSE06's 0.36 over, DD-PBE0's 0.04 under and HISS's 0.06 over (19, 12, 1 and 2% of G₀W₀'s gap). The correction for images puts its whole charge at the H, which by a model of two point charges lowers its level by about 0.02 eV.", "lab_check": "We found no measured thermodynamic level or formation energy of this defect in an amorphous film, so those and their trends with composition are unchecked. r²SCAN and HSE06 make H a shallow donor in crystalline ZnO, In₂O₃ and β-Ga₂O₃, as H or muonium is observed to be, while DD-PBE0 and HISS put its (+1/−1) level 0.3 eV under β-Ga₂O₃'s conduction edge. In dense amorphous InGaZnO₄ each method makes the lowest H⁺ stabler than the lowest H⁻ up to the conduction edge, in all eight cells, and in HSE06 no neutral atom was stable at any of 58 sites, as measured carriers and muons imply. A hydroxyl beside two trapped electrons, which was searched after that check, is stabler than the cell's lowest H⁺ at the edge in one of them in DD-PBE0 and HISS, and in none in r²SCAN or HSE06. With no bar set, H⁻'s filled level there (at the 50 or so sites where it stood out from the valence band) was on average 27% shallower in HSE06 than a measured state that grows with H but may be OH's, and 3 to 6% deeper in HISS and DD-PBE0. Five of hydrogen's harmonic wavenumbers in crystalline ZnO and In₂O₃ were 5.3% from measured ones in r²SCAN (root mean square, with the stretches' anharmonicity taken out), which just misses our bar of 5%. HSE06's gap of amorphous InGaZnO₄ is 21% under measured ones, and DD-PBE0's and HISS's are 8 to 9% over.", "cell": {"atoms": "In24 Ga24 Zn24 O96", "side_Å": 13.43, "film's_density_g/cm³": 5.24}, "site": "cell 1, site 125, an O that was chosen at random, apart from its cell's others", "cell's_gap_eV": {"r²SCAN": 1.5, "HSE06": 2.66, "DD-PBE0": 3.92, "HISS": 3.55, "HSE06, relaxed": 2.73}, "calculated_static_permittivity_in_the_correction": 10.0, "charges": [{"charge": "+1", "starting_structures": "56, of which 11 went to another place or bonding", "hydrogen_is": "a hydroxyl", "hydrogen": [{"nearest_O_Å": 0.975, "next_O_Å": 2.36, "between_those_O_Å": 3.32, "nearest_O's_metals": "Zn at 2.20 Å (4 O), In at 2.21 Å (5 O), In at 2.26 Å (5 O)", "Bader_charge_e": 0.6}], "from_the_chosen_site_Å": 2.56, "film's_change": {"furthest_move": "Zn by 0.45 Å", "bonds_broken": "1 Zn–O"}, "atoms_within_3.5_Å_xyz": "H 0.00 0.00 0.00; O -0.61 -0.12 0.75; O 1.20 -0.12 -2.03; Zn -0.47 1.81 1.81; In -0.02 -2.04 1.68; In -2.72 0.36 0.11; O 1.04 -2.66 -0.01; O 0.58 2.77 0.55; Zn -0.56 -0.32 -2.81; O -2.19 -0.20 -1.89; Zn 1.77 -1.94 -1.61; O -2.42 1.98 1.41", "H's_wavenumbers_cm⁻¹": [3598, 937, 761], "formation_energy_eV": {"r²SCAN": -0.67, "HSE06": -0.48, "DD-PBE0": 0.03, "HISS": -0.16, "HSE06, relaxed": -0.45}, "of_which_the_images'_correction_in_r²SCAN_eV": 0.14, "to_add_for_a_free_energy_eV": {"for its H, against 0.05 bar of H₂": {"100 °C": 0.44, "250 °C": 0.57}}}, {"charge": "0", "searched_without": "any start from the hydroxyl beside trapped electrons, which with one electron may be a form too, and the lowest", "starting_structures": "2, of which 1 trapped their charge elsewhere in the film and 1 gave electrons to the conduction band", "no_form": "r²SCAN found none here, and the hybrids weren't tried."}, {"charge": "−1", "searched_as": "H⁻ on metal", "starting_structures": "45, of which 6 went to another place or bonding", "hydrogen_is": "H on metal", "hydrogen": [{"nearest_O_Å": 2.809, "its_metals": "Ga at 1.56 Å (3 O)", "Bader_charge_e": -0.39}], "from_the_chosen_site_Å": 3.08, "film's_change": {"furthest_move": "Ga by 1.22 Å", "move_over_0.5_Å": "1 Ga and 1 Zn", "bonds_broken": "1 Ga–O"}, "atoms_within_3.5_Å_xyz": "H 0.00 0.00 0.00; Ga -0.06 1.51 -0.36; O 1.46 -0.19 2.39; O 1.34 2.41 0.56; O -1.63 2.36 -0.05; O 0.49 2.05 -2.04; O -1.01 -0.38 -2.86; Zn -0.35 -0.06 3.08; Zn -0.55 -2.16 -2.25; Ga 1.86 1.55 2.06; O -3.17 -0.46 0.27; Zn -2.83 1.34 1.00; O -1.40 -2.93 -0.75; In -2.43 -2.24 0.97; O -1.44 -1.65 2.68", "H's_wavenumbers_cm⁻¹": [1919, 631, 563], "formation_energy_eV": {"r²SCAN": 0.64, "HSE06": 0.53, "DD-PBE0": 0.06, "HISS": 0.28, "HSE06, relaxed": 0.51}, "of_which_the_images'_correction_in_r²SCAN_eV": 0.12, "to_add_for_a_free_energy_eV": {"for its H, against 0.05 bar of H₂": {"100 °C": 0.31}}}, {"charge": "−1", "searched_as": "a hydroxyl beside two trapped electrons", "starting_structures": "92, of which 24 went to another place or bonding, 18 gave electrons to the conduction band and 15 trapped their charge elsewhere in the film, but the structure given came from a search of the whole cell, whose runs are in that one's record", "hydrogen_is": "a hydroxyl", "hydrogen": [{"nearest_O_Å": 0.968, "next_O_Å": 2.5, "between_those_O_Å": 3.09, "nearest_O's_metals": "Zn at 2.03 Å (4 O), Zn at 2.12 Å (5 O), In at 2.37 Å (5 O)", "Bader_charge_e": 0.57}], "trapped_electrons": {"of_the_highest_filled_level": "In with 4 O has 25% (and gains 0.76 e), In with 5 O has 14% (and gains 0.37 e)", "closest_of_those_metals": "In–In at 2.83 Å, against 3.79 in the perfect film"}, "from_the_chosen_site_Å": 2.52, "film's_change": {"furthest_move": "O by 1.85 Å", "move_over_0.5_Å": "9 O, 1 In, 2 Ga and 2 Zn", "bonds_broken": "3 In–O, 3 Ga–O and 2 Zn–O", "bonds_made": "2 In–O, 2 Ga–O and 1 Zn–O"}, "atoms_within_3.5_Å_xyz": "H 0.00 0.00 0.00; O -0.26 -0.69 -0.63; Zn -2.12 -1.30 -0.10; O -0.93 2.31 -0.26; Zn 0.67 -0.18 -2.46; O 2.04 -1.17 1.14; In 1.32 -2.43 -0.33; Ga -2.02 1.46 -1.52; O 1.01 1.70 -2.32; Zn 0.90 2.85 -0.83; O -3.07 0.35 -0.52; In 2.98 0.60 1.28; O 2.48 2.27 0.17; O 2.11 -1.49 -2.17; O -1.71 0.22 -2.96", "H's_wavenumbers_cm⁻¹": [3718, 902, 526], "trapped_electrons'_Kohn–Sham_level_eV": {"r²SCAN": -0.95, "HSE06": -1.64, "DD-PBE0": -2.75, "HISS": -2.21}, "formation_energy_eV": {"r²SCAN": -0.42, "HSE06": -0.74, "DD-PBE0": -1.23, "HISS": -1.05}, "of_which_the_images'_correction_in_r²SCAN_eV": 0.05}], "level_(+1/−1)_from_the_conduction_edge_eV": {"r²SCAN": 0.13, "HSE06": -0.13, "DD-PBE0": -0.63, "HISS": -0.44}, "that_level_with_each_form_at_−1_eV": {"searched as H⁻ on metal": {"r²SCAN": 0.66, "HSE06": 0.51, "DD-PBE0": 0.01, "HISS": 0.22, "HSE06, relaxed": 0.48}, "searched as a hydroxyl beside two trapped electrons": {"r²SCAN": 0.13, "HSE06": -0.13, "DD-PBE0": -0.63, "HISS": -0.44}}, "stable_charge_at_the_conduction_edge,_before_any_hop": {"r²SCAN": "+1", "HSE06": "−1", "DD-PBE0": "−1", "HISS": "−1"}, "those_methods_agree_on_it": false, "notes": ["In the second form at −1, relaxing in HSE06 led to another structure, with a move of 1.2 Å, so that has no value."], "note_on_the_runs": "A run of rough relaxations has up to four, with the time of all and the steps of the longest.", "run_times": ["rough r²SCAN relaxations of a search, in our DFT code, 32 runs (168 to 169 atoms): 51 to 614 s each on 8 vCPUs (AMD EPYC, Intel Xeon).", "relaxations with a learned potential, and not DFT, 2 runs (169 atoms): 4 to 5 s each on one shared H100.", "r²SCAN relaxation and single point, in our DFT code, 4 runs (168 to 169 atoms): 263 to 1,070 s each on 8 vCPUs (AMD EPYC, Intel Xeon).", "single points in HSE06, DD-PBE0, HISS, with the search for lower states, in our DFT code, 3 runs (168 to 169 atoms): 40 to 54 s each on one H200.", "HSE06 relaxation and single point, in our DFT code, 2 runs (169 atoms): 23 to 30 s each on one H200.", "r²SCAN force constants by finite differences, in our DFT code, 3 runs (169 atoms): 302 to 1,911 s each on 8 vCPUs (AMD EPYC, Intel Xeon).", "the molecule H₂ in each method, in our DFT code (2 atoms): 47 s on one H200.", "rough r²SCAN relaxations of a search, in our DFT code, 25 runs (168 to 169 atoms): 193 to 3,979 s each on 4 vCPUs (AMD EPYC, Intel Xeon).", "single points in HSE06, DD-PBE0, HISS, with the search for lower states, in our DFT code (169 atoms): 53 s on one H100.", "HSE06 relaxation and single point, in our DFT code, 2 runs (168 to 169 atoms): 22 to 32 s each on one H100.", "r²SCAN relaxation and single point, in our DFT code (168 atoms): 16 s on one H200.", "single points in r²SCAN, HSE06, DD-PBE0, HISS, with the search for lower states, in our DFT code (168 atoms): 133 s on one H200.", "single points in HSE06, with the search for lower states, in our DFT code (168 atoms): 43 s on one H200."]}